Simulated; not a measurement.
{"formula": "AgZn2InTe4", "space_group": "I-42m", "property": "point defect", "of": {"defect": "In on Zn's site"}, "method": {"name": "HSE06 supercell at one k-point, with the atoms held where r²SCAN+rVV10 left them after a search in PBEsol, and corrected for its size", "program": "VASP 6.6.1, with our DFT code for the band gap and the permittivities, and pydefect 0.10.1 for the correction"}, "notes": ["Charges from +1 to −1 were calculated, in a supercell of 48 atoms whose images lie 11.7 Å apart. There, at one mean-value k-point, away from Γ, VASP relaxed eleven defect structures with PBEsol, and then, with r²SCAN+rVV10, the best at each charge that the defect held. A relaxation stops, often at its first step in the second functional, once it is predicted to gain under 4 meV more in the first or 8 meV in the second, and that gain is counted. One that runs out of steps may have up to 50 meV left. The size correction (after Kumagai and Oba) uses a static permittivity of 11.1 to 11.4 by axis.", "Only the nearest neighbours are listed, so longer bonds may be left out.", "A shallow level's depth isn't the hybrid's own, since the model takes its mass and permittivity from the study in r²SCAN.", "The remaining notes are on the crystal's structure and ground state.", "r²SCAN+rVV10 puts Cu's and Ag's filled d levels too high, so such a compound's gap is typically 0.6 to 1.1 eV too narrow, and can close.", "With spin–orbit coupling a gap in r²SCAN+rVV10 is usually too narrow, so it needn't be nearer the real one than the gap without."], "values": {"host_band_gap_eV": 1.53, "stable_charges": [1, 0], "further_charges_may_be_stable": true, "transition_levels": [{"charges": "+1/0", "above_valence_band_eV": 1.52, "below_conduction_band_eV": 0.01, "kind": "shallow donor"}]}, "structure": {"cell": {"a": 6.259, "c": 12.526}, "sites": [["Ag", "2a", 0, 0, 0], ["Zn", "4d", 0, 0.5, 0.25], ["In", "2b", 0, 0, 0.5], ["Te", "8i", 0.2472, 0.2472, 0.1335]], "relaxed_in": "r²SCAN+rVV10", "starting_structure": "a calculated one from the Materials Project"}, "ground_state": {"method": "r²SCAN+rVV10", "program": "our DFT code", "energy_above_hull_meV_per_atom": 10, "magnetic_order": "none"}, "notes_on_the_results": {"notes": ["VASP then ran HSE06 on four of the defect's structures and on the perfect cell, with the atoms held. Those are the states that were stable in r²SCAN or might become so, and the hybrid hasn't tested any other charge. The valence-band top is the perfect cell's highest level, moved by r²SCAN's step from its k-point to the true top, and the gap of 1.5 eV is HSE06's by our DFT code. These values leave out spin–orbit coupling, which narrows the ground state's gap by 0.24 eV.", "As the Fermi level rises through the gap, the defect's charge goes from +1 to 0. (+1/0) is shallow: no deeper state of its electron was found, and a hydrogen-like model with a calculated band mass of 0.11 free-electron masses binds it by roughly 0.012 eV. No negative state was found to be stable in the gap (but no starting structure put a second electron into the first one's distortion).", "Counting from the valence-band top, the study from r²SCAN+rVV10's energies, in the same gap, has (+1/0) at 1.50 eV. That study's energy at a charge of 0 isn't plain r²SCAN's, whose self-interaction tends to spread a carrier. The trapped electron's energy is taken from its orbital, as calculated in the same structure without that carrier. Not all of that study's levels are settled.", "At a charge of +1, it has 4 Te at 2.82 Å, where Zn had 4 Te at 2.65 Å."], "on_the_method": {"known_error": "This sort of defect wasn't checked systematically, but donors' levels deeper than 0.1 eV were 0.3 eV from measured ones on average, and anion vacancies' 0.5 eV."}}, "run_times": {"this_property": ["Our DFT code, r²SCAN single point, 2 runs (8 atoms): 7 s (36 k-points) and 28 s (147 k-points) on 4 vCPUs.", "Our DFT code, r²SCAN single point with band energies, 2 runs (8 atoms, 36 k-points): 11 s (bands at 10 k-points) and 14 s (bands at 39 k-points) on 4 vCPUs (Intel Xeon 6975P-C).", "Our DFT code, HSE06 single point with band energies (8 atoms, 75 k-points, bands at 3 k-points): 88 s on 16 vCPUs (AMD EPYC).", "Our DFT code, r²SCAN single point with band energies (8 atoms, 75 k-points, bands at 4 k-points): 11 s on 4 vCPUs (AMD EPYC).", "Our DFT code, r²SCAN DFPT Γ-point phonons, permittivity and Born charges with their ground state (8 atoms, 5×5×5 k-mesh, 7×7×7 k-mesh for the density and further k-points of its own for the field's response): 1.7 min on 16 vCPUs (AMD EPYC).", "pydefect, finite-size charge corrections, 16 runs: 2 to 3 s each on 4 vCPUs (AMD EPYC), summing to 37 s.", "Its runs, timed or not, include those on the perfect crystal, and the semilocal search for the defect's structures."]}}